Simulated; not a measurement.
{"formula": "Ta3WIr4", "space_group": "Pmmm", "property": "surface energy and work function", "of": {"face": "(1 1 2)", "termination": "Ta3WIr4, with Ta3WIr4 at 2.29 Å beneath it as cut"}, "method": {"name": "r²SCAN on a slab", "program": "dft", "known_error": "In our r²SCAN tests, work functions were 0.2 eV too low on average and up to 0.7 (37 faces of 16 crystals), and five elements' mean surface energies within 21% of measurement; compounds' are untested."}, "notes": ["The surface stress is rough: in our test on one face of a metal, it went from 0.8 to 1.9 N/m with the mesh and the thickness.", "The cut breaks 22.0 Ta–Ir (2.72 to 2.87 Å), 7.3 Ir–Ir (2.82 to 2.85 Å), 7.3 W–Ir (2.78 to 2.79 Å), 3.7 Ta–Ta (2.91 Å) and 3.7 Ta–W (2.77 Å) bonds per nm², for the two new faces together.", "The slab is bare and stoichiometric. A learned potential (PET-OMat) chose its cut and starting positions, from which r²SCAN relaxed it. A reconstruction may have been missed, and no other thickness was tried.", "The values leave out spin–orbit coupling."], "structure": {"cell": {"a": 3.874, "b": 4.003, "c": 8.051}, "sites": [["Ta", "1a", 0, 0, 0], ["Ta", "2r", 0, 0.5, 0.2622], ["W", "1c", 0, 0, 0.5], ["Ir", "1f", 0.5, 0.5, 0], ["Ir", "1h", 0.5, 0.5, 0.5], ["Ir", "2s", 0.5, 0, 0.2527]], "relaxed_in": "r²SCAN", "starting_structure": "a calculated one from the Alexandria database", "slab": {"atoms": 40, "thickness_A": 11.4, "surface_cell": {"a": 5.57, "b": 9.79, "gamma": 91.1}}}, "values": {"surface_energy_J_per_m2": 2.69, "work_function_eV": 4.73, "tensile_surface_stress_averaged_over_directions_N_per_m": 3.9, "outer_atoms_move_out_from_slab_middle_A": {"Ta": 0.04, "Ir": {"least": -0.19, "greatest": -0.06}, "W": 0.0}}, "ground_state": {"method": "r²SCAN", "program": "dft", "energy_above_hull_meV_per_atom": 19, "magnetic_order": "none"}, "run_times": {"this_property": ["The learned potential PET-OMat, first guess at the structure, which DFT may not use (8 atoms): 7 s on 4 vCPUs (Intel Xeon).", "The learned potential PET-OMat, screening and relaxations of candidate slabs, 3 runs (at most 112 atoms): from 31 s (1 face) to 79 s (12 faces) on 16 vCPUs, summing to 2.4 min.", "r²SCAN relaxation in a fixed cell, 3 runs (cell with vacuum): from 52 s (16 atoms, 90 k-points, 5 steps) to 2.7 min (40 atoms, 28 k-points, 8 steps) on 16 vCPUs (Intel Xeon), summing to 4.7 min.", "r²SCAN single point, 6 runs: from 17 s (8 atoms, 1,764 k-points) to 1.9 min (40 atoms, 60 k-points, cell with vacuum) on 16 vCPUs (Intel Xeon), summing to 5.6 min.", "Together these used 3.4 vCPU-hours.", "These runs were for 3 cuts of its faces together."]}}